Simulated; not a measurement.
{"formula": "TmCo4B", "space_group": "P6/mmm", "property": "surface energy and work function", "of": {"face": "(1 0 -1 0)", "terminations": ["CoB, with 4 Co at 0.73 Å beneath it as cut", "Tm2Co2, with CoB at 1.43 Å beneath it as cut"]}, "method": {"name": "r²SCAN on a slab", "program": "our DFT code", "known_error": "In our r²SCAN tests on four faces of Fe and Ni, work functions were 0.25 to 1.0 eV too low, and Fe's mean surface energy matched measurement; other magnets' are untested."}, "notes": ["The slab was started in the crystal's magnetic order, and no other was tried at the face.", "The surface stress is rough: in our test on one face of a metal, it went from 0.8 to 1.9 N/m with the mesh and the thickness.", "The moments are sizes, for each element's outermost atoms, however deep those lie. Each is within a sphere whose radius is about 0.4 of its atom's shortest bond, so a change in that bond at the face changes the value by that alone.", "The cut breaks 33.0 Tm–Co (2.80 to 3.15 Å), 21.0 Co–Co (2.41 to 2.85 Å), 9.0 Tm–B (2.82 to 2.89 Å) and 6.0 Co–B (2.03 Å) bonds per nm², for the two new faces together.", "The slab's two sides differ, so its energy and stress are their means, and any pair of numbers is in the order of the terminations.", "The slab is bare and stoichiometric. A learned potential (PET-OMat) chose its cut and starting positions, from which r²SCAN relaxed it, with its middle held. A reconstruction may have been missed, and no other thickness was tried.", "The remaining notes are on the crystal's structure and ground state.", "Tm is calculated as trivalent, with its 4f electrons held in the core, so their moment and levels are left out. Its PAW file is pslibrary's, regenerated with an added f projector that was set by agreement with VASP.", "r²SCAN puts the magnetic metals Cr, Fe and Co too low in energy beside many of their compounds, so one that has been made can seem unstable, most of all where that element is among its competing phases.", "r²SCAN can give a metal moments that are too large, or that the real one lacks, and can choose the wrong order."], "caution": "The crystal's structure or ground state is in some doubt; see the notes after the results.", "values": {"mean_surface_energy_J_per_m2": 2.22, "work_function_eV": [5.12, 3.8], "mean_tensile_surface_stress_averaged_over_directions_N_per_m": 1.8, "outer_atoms_move_out_from_slab_middle_A": [{"Co": -0.26, "B": 0.01}, {"Tm": {"least": -0.19, "greatest": -0.04}, "Co": -0.01}], "moment_within_spheres_of_topmost_atoms_μB": [{"Co": 2.08}, {"Co": 1.54}], "their_moment_within_spheres_in_the_crystal_μB": [{"Co": 1.91}, {"Co": 1.05}]}, "structure": {"cell": {"a": 4.97, "c": 6.744}, "sites": [["Tm", "1a", 0, 0, 0], ["Tm", "1b", 0, 0, 0.5], ["Co", "2c", "1/3", "2/3", 0], ["Co", "6i", 0.5, 0, 0.2856], ["B", "2d", "1/3", "2/3", 0.5]], "relaxed_in": "r²SCAN", "starting_structure": "a calculated one from the Materials Project", "slab": {"atoms": 36, "thickness_A": 13.0, "surface_cell": {"a": 4.94, "b": 6.74, "gamma": 90.0}}}, "ground_state": {"method": "r²SCAN", "program": "our DFT code", "energy_above_hull_meV_per_atom": 46, "magnetic_order_without_4f_moments": "ferromagnetic", "kind_of_order_is_decided_in_this_method": false}, "notes_on_the_results": {"notes": ["The remaining notes are on the crystal's structure and ground state.", "The magnetic order is undecided, since no other order was obtained on this structure.", "A distortion to a lower symmetry strains the crystal by up to 1.3% and shifts atoms by up to 0.04 Å, which is averaged out in the structure that is given."]}, "run_times": {"this_property": ["The learned potential PET-OMat, first guess at the structure, which DFT may not use (12 atoms): 9 s on 4 vCPUs (AMD EPYC).", "The learned potential PET-OMat, screening and relaxations of candidate slabs, 3 runs (at most 96 atoms): from 83 s (1 face) to 3.8 min (12 faces) on 16 vCPUs, summing to 6.9 min.", "Our DFT code, r²SCAN relaxation in a fixed cell, 4 runs (spin-polarised, cell with vacuum): from 90 s (24 atoms, 64 k-points, 5 steps) to 9.1 min (72 atoms, 24 k-points, 5 steps) on 16 vCPUs (AMD EPYC), summing to 22 min.", "Our DFT code, r²SCAN single point, 8 runs (spin-polarised): from 37 s (12 atoms, 1,210 k-points) to 10 min (72 atoms, 44 k-points, cell with vacuum) on 16 vCPUs (AMD EPYC), summing to 33 min.", "Together these used 16 vCPU-hours.", "These runs were for 4 cuts of its faces together."]}}